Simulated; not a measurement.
{"subject": "A step of wet etching: the Si–H bond of Si(OSiH₃)₃–H, attacked in water by H₂F₃⁻, with 3 further water molecules", "context": "The cluster is a free molecule that stands for one site of silicon's native oxide, with no lattice to hold it. The etchant is met in concentrated HF. Clusters and etchants are crossed systematically, so this needn't be a workable etch, and one step's rate isn't a film's etch rate.", "cluster_smiles": "[SiH3]O[Si:1](O[SiH3])(O[SiH3])[H:2]", "etchant_smiles": "[F-:3].F.F", "numbered_atoms": "1 is the centre, 2 leaves it, and 3 or an atom like it attacks. Protons on N, O, S and halogens are free to move, so the names are of the starting forms.", "total_charge": -1, "method": {"search": "A learned potential (OrbMol-v2), with a correction for the solvent that we fitted to DFT, searched at random for the complexes, intermediates and saddles, with protons passing directly or by way of the other molecules. It kept only paths on which the named etchant breaks the named bond, though a water may bind the centre too, and which leave the cluster's other bonds whole. So an attack by another of the molecules, on another bond or on a capping group may be faster. Most of that search ran on a quicker network that we taught to copy the potential, which then refined the lowest. All structures are closed shells, so no path by way of radicals, or of the solid's own electrons and holes, was searched.", "structures_and_vibrations": "B3LYP-D4 in PySCF, in a C-PCM continuum of water with SMD's radii (but at least 2 Å for metals), then converged the lowest candidates, followed each saddle downhill to both its ends by relaxations in short steps, and gave the vibrations, by differences of its forces. Its basis is def2-SVP on H to F, and def2-TZVP on heavier atoms without the main groups' f functions, with diffuse functions on N, chalcogens and halogens. Every structure, vibration and energy here is from DFT or beyond. ", "energies": "Final energies are single points by PySCF, in the def2-TZVPD basis with density fitting, in SMD's continuum of water at 25 °C, with SMD18's radii for Br and I and at least 2 Å for each metal. Elements past Kr have def2's scalar-relativistic core potentials, and there is no other relativity, no spin–orbit coupling and no counterpoise correction. The second continuum is C-PCM, with 1.2 times the van der Waals radii (1.32 Å for H, and at least 2.4 Å for metals) and no surface tensions. The values in a vacuum are on the same structures. There most ions with two or more negative charges don't bind their last electrons, which only the basis holds in. CCSD(T) is a composite estimate of its basis limit in a vacuum, with ωB97M-V's solvation energy added: Hartree–Fock in quadruple zeta, MP2's correlation extrapolated from triple and quadruple zeta (both by PySCF), and Psi4's DLPNO-CCSD(T) less its local MP2 in triple zeta, with its normal cut-offs, but for a tight one on pairs and looser ones on triples. The bases are jun-cc-pV(n+d)Z for H, B to F and Al to Cl, cc-pwCVnZ for the d block, and aug-cc-pwCVnZ less its highest diffuse shell for the heavier p block, with core potentials from Cu on. The d block's outer cores and the heavier p block's d shells are correlated, and other cores are frozen. On 14 small reactions of ours, the local approximation was 0.014 eV (0.6% of their mean size) from canonical CCSD(T) on average, and at most 0.04 eV (3%), and bound every complex a little too weakly.", "charges_and_bond_orders": "Charges, Wiberg's bond orders (both in intrinsic atomic orbitals) and frontier levels are ωB97M-V's in SMD. Atoms are numbered by their lines in that point's own structure, and angles are in degrees.", "free_energies": "A free energy adds to each method's energy the zero-point and thermal terms of a rigid rotor and harmonic oscillator, with Grimme's free-rotor entropy for soft modes, at 1 mol/L. Each state is the lowest arrangement that was found for it, with no symmetry number or entropy of conformers, so values are for one bond. Changes of conformer and of hydrogen bonds, the moves of protons away from an intermediate's centre or within the reactants' and products' complexes, and a metal's uptake of water are all taken to be fast.", "barriers_and_rates": "The barrier is the largest rise in free energy along the path, from the separate reactants, their complex, or any intermediate that is reached before that rise's top. B3LYP-D4, with estimated thermal terms, judges which minima off the path are so reached. But where such a minimum seemed deep enough to raise the barrier, and its way in lay within about 30 kJ/mol of that top, ωB97M-V at 25 °C settles it for all methods. Every method's barrier is along the path that is lowest by ωB97M-V, which needn't be its own lowest. Rates are Eyring's, with no tunnelling or recrossing. The continuum is that of pure water at 25 °C at every temperature, which is a rough stand-in for a hot or concentrated bath, and its own entropy is counted in the energy. Bringing molecules together costs a gas's entropy here, so a barrier from the separate reactants probably grows too fast with temperature, by roughly 15 kJ/mol in 100 K, and these rates give no reliable activation energy."}, "known_errors": "These calculations missed their check against measurements, in every method. On 31 measured rates of molecules in water, ωB97M-V's barriers are 13 kJ/mol (17%) off on average, which is over a hundredfold in rate. It orders 49 of 53 clearly different pairs of molecules' rates rightly, but its differences are about as far off as the measured ones are large. Against 19 etch rates of Si, Ge and their compounds, each taken as one site's barrier, it's 27 kJ/mol (30%) off, and orders only 16 of 21 clear pairs rightly, so it doesn't predict selectivities. Its 22 activation energies are 30 kJ/mol (51%) too low on average. No molecule tested an oxidation, fluoride's attack on Si, or any bond of Si or Ge but Si–O, and nothing tested HfO₂, ZrO₂, a low-k film or any III–V compound but AlN. For Si–Si and Si–H bonds, ωB97M-V's barriers are 4 kJ/mol (5%) off on average against five etch rates of silicon, in baths with no oxidant. In our own tests, three new searches in place of the one, with an earlier and less thorough way of following them up, moved 102 barriers by 4 kJ/mol (6%) on average, 13 of them by over 10, and by at most 26. Converging and vibrating the structures again in a triple-zeta basis on every atom moved 21 smaller cases' barriers by 1.2 kJ/mol (1.4%) on average, and by at most 4. The forces leave out the grid's response. Adding it, on a finer grid, moved 34 structures' free energies by 0.3 kJ/mol on average (0.4% of a typical barrier), and by at most 3.", "separate_reactants": {"about": "The zero of every level is the cluster alone at 1 mol/L, and the etchant together with its waters at 1 mol/L, each in the continuum.", "cluster": {"centre": "Si3", "centre's_charge": 1.69, "centre's_neighbours": [{"atoms": "Si3–H11", "group": "H, which leaves", "length_ang": 1.463, "bond_order": 0.85, "charge": -0.19}, {"atoms": "Si3–O2", "group": "O(Si)", "length_ang": 1.627, "bond_order": 0.73, "charge": -1.02, "hydrogen_bonds_accepted": 0, "angle_from_the_leaving_atom": 109}, {"atoms": "Si3–O4", "group": "O(Si)", "length_ang": 1.628, "bond_order": 0.73, "charge": -1.02, "hydrogen_bonds_accepted": 0, "angle_from_the_leaving_atom": 109}, {"atoms": "Si3–O6", "group": "O(Si)", "length_ang": 1.628, "bond_order": 0.73, "charge": -1.02, "hydrogen_bonds_accepted": 0, "angle_from_the_leaving_atom": 109}], "highest_filled_eV": -10.949, "lowest_empty_eV": 0.882}, "etchant_with_its_waters": {"molecules": "HF₂⁻ + HF + 3 H₂O", "highest_filled_eV": -11.493}}, "mechanism": "associative: the centre takes a new group, and the bond breaks afterwards", "lowest_path_found": [{"point": "the reactants' complex", "molecules": "Si₄H₁₀O₃ + HF₂⁻ + HF + 3 H₂O", "free_energy_at_25_C_kJ_per_mol": {"ωB97M-V": 32.9, "PBE0-D3(BJ)": 37.6, "r²SCAN-D4": 29.5, "LC-ωPBE-D3(BJ)": 38.1, "ωB97M-V in C-PCM": 39.6}, "energy_without_thermal_terms_by_ωB97M-V_kJ_per_mol": -34.2, "centre": "Si3", "centre's_charge": 1.69, "centre's_neighbours": [{"atoms": "Si3–H8", "group": "H, which leaves", "length_ang": 1.467, "bond_order": 0.84, "charge": -0.2}, {"atoms": "Si3–O2", "group": "O(Si)", "length_ang": 1.62, "bond_order": 0.75, "charge": -1.01, "hydrogen_bonds_accepted": 0, "angle_from_the_leaving_atom": 108}, {"atoms": "Si3–O4", "group": "O(Si)", "length_ang": 1.621, "bond_order": 0.74, "charge": -1.01, "hydrogen_bonds_accepted": 0, "angle_from_the_leaving_atom": 108}, {"atoms": "Si3–O6", "group": "O(Si)", "length_ang": 1.639, "bond_order": 0.7, "charge": -1.01, "hydrogen_bonds_accepted": 1, "angle_from_the_leaving_atom": 109}]}, {"point": "saddle 1", "what": "Between the two ends of its descents, Si3–F9 forms, H27 moves from O14 to O12 and H30 moves from F9 to O14.", "unstable_mode_per_cm": "595i", "that_mode_mostly_changes": ["O14–H27", "O12–H27"], "free_energy_at_25_C_kJ_per_mol": {"ωB97M-V": 57.1, "PBE0-D3(BJ)": 63.2, "r²SCAN-D4": 44.8, "LC-ωPBE-D3(BJ)": 62.8, "ωB97M-V in C-PCM": 67.7}, "energy_without_thermal_terms_by_ωB97M-V_kJ_per_mol": -9.5, "centre": "Si3", "centre's_charge": 1.65, "centre's_neighbours": [{"atoms": "Si3–H8", "group": "H, which leaves", "length_ang": 1.459, "bond_order": 0.83, "charge": -0.21}, {"atoms": "Si3–O2", "group": "O(Si)", "length_ang": 1.632, "bond_order": 0.73, "charge": -1.01, "hydrogen_bonds_accepted": 0, "angle_from_the_leaving_atom": 116}, {"atoms": "Si3–O4", "group": "O(Si)", "length_ang": 1.632, "bond_order": 0.73, "charge": -1.01, "hydrogen_bonds_accepted": 0, "angle_from_the_leaving_atom": 115}, {"atoms": "Si3–O6", "group": "O(Si)", "length_ang": 1.663, "bond_order": 0.67, "charge": -1.01, "hydrogen_bonds_accepted": 1, "angle_from_the_leaving_atom": 103}, {"atoms": "Si3–F9", "group": "F", "length_ang": 2.523, "bond_order": 0.1, "charge": -0.68, "hydrogen_bonds_accepted": 1, "angle_from_the_leaving_atom": 72}], "other_changing_bonds": [{"atoms": "F9–H30", "length_ang": 1.355, "bond_order": 0.24}, {"atoms": "O12–H27", "length_ang": 1.172, "bond_order": 0.46}, {"atoms": "O14–H27", "length_ang": 1.251, "bond_order": 0.39}, {"atoms": "O14–H30", "length_ang": 1.063, "bond_order": 0.6}]}, {"point": "intermediate 1", "what": "an adduct", "molecules": "Si₄H₁₀O₃F⁻ + 2 HF + 3 H₂O", "free_energy_at_25_C_kJ_per_mol": {"ωB97M-V": 37.9, "PBE0-D3(BJ)": 47.4, "r²SCAN-D4": 35.7, "LC-ωPBE-D3(BJ)": 46.7, "ωB97M-V in C-PCM": 47.7}, "energy_without_thermal_terms_by_ωB97M-V_kJ_per_mol": -38.2, "centre": "Si3", "centre's_charge": 1.64, "centre's_neighbours": [{"atoms": "Si3–H8", "group": "H, which leaves", "length_ang": 1.473, "bond_order": 0.82, "charge": -0.22}, {"atoms": "Si3–O2", "group": "O(Si)", "length_ang": 1.663, "bond_order": 0.68, "charge": -1.01, "hydrogen_bonds_accepted": 0, "angle_from_the_leaving_atom": 124}, {"atoms": "Si3–O4", "group": "O(Si)", "length_ang": 1.801, "bond_order": 0.49, "charge": -0.96, "hydrogen_bonds_accepted": 1, "angle_from_the_leaving_atom": 89}, {"atoms": "Si3–O6", "group": "O(Si)", "length_ang": 1.68, "bond_order": 0.66, "charge": -1.0, "hydrogen_bonds_accepted": 1, "angle_from_the_leaving_atom": 121}, {"atoms": "Si3–F11", "group": "F", "length_ang": 1.78, "bond_order": 0.43, "charge": -0.62, "hydrogen_bonds_accepted": 1, "angle_from_the_leaving_atom": 88}]}, {"point": "saddle 2", "what": "Between the two ends of its descents, Si3–F9 forms and H24 moves from F9 to F11.", "unstable_mode_per_cm": "101i", "that_mode_mostly_changes": ["Si3–F9"], "free_energy_at_25_C_kJ_per_mol": {"ωB97M-V": 75.3, "PBE0-D3(BJ)": 88.4, "r²SCAN-D4": 67.1, "LC-ωPBE-D3(BJ)": 86.9, "ωB97M-V in C-PCM": 86.1}, "energy_without_thermal_terms_by_ωB97M-V_kJ_per_mol": -9.0, "centre": "Si3", "centre's_charge": 1.63, "centre's_neighbours": [{"atoms": "Si3–H8", "group": "H, which leaves", "length_ang": 1.491, "bond_order": 0.79, "charge": -0.26}, {"atoms": "Si3–O2", "group": "O(Si)", "length_ang": 1.76, "bond_order": 0.55, "charge": -0.96, "hydrogen_bonds_accepted": 1, "angle_from_the_leaving_atom": 159}, {"atoms": "Si3–O4", "group": "O(Si)", "length_ang": 1.746, "bond_order": 0.54, "charge": -1.02, "hydrogen_bonds_accepted": 0, "angle_from_the_leaving_atom": 92}, {"atoms": "Si3–O6", "group": "O(Si)", "length_ang": 1.719, "bond_order": 0.58, "charge": -1.01, "hydrogen_bonds_accepted": 1, "angle_from_the_leaving_atom": 103}, {"atoms": "Si3–F9", "group": "FH", "length_ang": 2.358, "bond_order": 0.15, "charge": -0.58, "hydrogen_bonds_accepted": 0, "angle_from_the_leaving_atom": 78}, {"atoms": "Si3–F10", "group": "F", "length_ang": 1.705, "bond_order": 0.5, "charge": -0.65, "hydrogen_bonds_accepted": 0, "angle_from_the_leaving_atom": 89}], "other_changing_bonds": [{"atoms": "F9–H24", "length_ang": 1.125, "bond_order": 0.42}, {"atoms": "F11–H24", "length_ang": 1.162, "bond_order": 0.39}]}, {"point": "intermediate 2", "what": "an adduct", "molecules": "Si₄H₁₀O₃F₂²⁻ + HF + H₃O⁺ + 2 H₂O", "free_energy_at_25_C_kJ_per_mol": {"ωB97M-V": 48.6, "PBE0-D3(BJ)": 63.0, "r²SCAN-D4": 38.7, "LC-ωPBE-D3(BJ)": 60.2, "ωB97M-V in C-PCM": 59.2}, "energy_without_thermal_terms_by_ωB97M-V_kJ_per_mol": -36.5, "centre": "Si3", "centre's_charge": 1.64, "centre's_neighbours": [{"atoms": "Si3–H8", "group": "H, which leaves", "length_ang": 1.507, "bond_order": 0.76, "charge": -0.3}, {"atoms": "Si3–O2", "group": "O(Si)", "length_ang": 1.812, "bond_order": 0.48, "charge": -0.95, "hydrogen_bonds_accepted": 1, "angle_from_the_leaving_atom": 179}, {"atoms": "Si3–O4", "group": "O(Si)", "length_ang": 1.762, "bond_order": 0.52, "charge": -1.02, "hydrogen_bonds_accepted": 0, "angle_from_the_leaving_atom": 93}, {"atoms": "Si3–O6", "group": "O(Si)", "length_ang": 1.851, "bond_order": 0.44, "charge": -0.93, "hydrogen_bonds_accepted": 1, "angle_from_the_leaving_atom": 92}, {"atoms": "Si3–F9", "group": "F", "length_ang": 1.712, "bond_order": 0.49, "charge": -0.65, "hydrogen_bonds_accepted": 0, "angle_from_the_leaving_atom": 91}, {"atoms": "Si3–F10", "group": "F", "length_ang": 1.764, "bond_order": 0.45, "charge": -0.62, "hydrogen_bonds_accepted": 1, "angle_from_the_leaving_atom": 91}]}, {"point": "saddle 3", "what": "Between the two ends of its descents, Si3–H8 breaks, H25 moves from F10 to H8, H28 moves from O12 to O13 and H29 moves from O13 to F10.", "unstable_mode_per_cm": "541i", "that_mode_mostly_changes": ["F10–H25", "H8–H25"], "free_energy_at_25_C_kJ_per_mol": {"ωB97M-V": 76.6, "PBE0-D3(BJ)": 86.0, "r²SCAN-D4": 54.9, "LC-ωPBE-D3(BJ)": 87.1, "ωB97M-V in C-PCM": 88.0}, "energy_without_thermal_terms_by_ωB97M-V_kJ_per_mol": -4.9, "centre": "Si3", "centre's_charge": 1.81, "centre's_neighbours": [{"atoms": "Si3–H8", "group": "H₂, which leaves", "length_ang": 1.752, "bond_order": 0.31, "charge": -0.24}, {"atoms": "Si3–O2", "group": "O(Si)", "length_ang": 1.731, "bond_order": 0.55, "charge": -1.01, "hydrogen_bonds_accepted": 0, "angle_from_the_leaving_atom": 85}, {"atoms": "Si3–O4", "group": "O(Si)", "length_ang": 1.781, "bond_order": 0.5, "charge": -0.97, "hydrogen_bonds_accepted": 1, "angle_from_the_leaving_atom": 87}, {"atoms": "Si3–O6", "group": "O(Si)", "length_ang": 1.728, "bond_order": 0.58, "charge": -1.0, "hydrogen_bonds_accepted": 1, "angle_from_the_leaving_atom": 178}, {"atoms": "Si3–F9", "group": "F", "length_ang": 1.708, "bond_order": 0.5, "charge": -0.63, "hydrogen_bonds_accepted": 0, "angle_from_the_leaving_atom": 82}, {"atoms": "Si3–F11", "group": "F", "length_ang": 1.686, "bond_order": 0.51, "charge": -0.64, "hydrogen_bonds_accepted": 0, "angle_from_the_leaving_atom": 87}], "other_changing_bonds": [{"atoms": "H8–H25", "length_ang": 0.931, "bond_order": 0.48}, {"atoms": "F10–H25", "length_ang": 1.252, "bond_order": 0.31}, {"atoms": "F10–H29", "length_ang": 1.611, "bond_order": 0.12}, {"atoms": "O12–H28", "length_ang": 1.028, "bond_order": 0.65}, {"atoms": "O13–H28", "length_ang": 1.548, "bond_order": 0.18}]}, {"point": "the products' complex", "molecules": "Si₄H₉O₃F₂⁻ + HF + H₂ + 3 H₂O", "free_energy_at_25_C_kJ_per_mol": {"ωB97M-V": -82.9, "PBE0-D3(BJ)": -58.6, "r²SCAN-D4": -86.6, "LC-ωPBE-D3(BJ)": -65.0, "ωB97M-V in C-PCM": -75.6}, "energy_without_thermal_terms_by_ωB97M-V_kJ_per_mol": -138.0, "centre": "Si3", "centre's_charge": 1.93, "centre's_neighbours": [{"atoms": "Si3–H8", "group": "H₂, which leaves", "length_ang": 4.005, "bond_order": 0, "charge": 0.0}, {"atoms": "Si3–O2", "group": "O(Si)", "length_ang": 1.66, "bond_order": 0.69, "charge": -1.02, "hydrogen_bonds_accepted": 0}, {"atoms": "Si3–O4", "group": "O(Si)", "length_ang": 1.679, "bond_order": 0.65, "charge": -1.0, "hydrogen_bonds_accepted": 1}, {"atoms": "Si3–O6", "group": "O(Si)", "length_ang": 1.66, "bond_order": 0.69, "charge": -1.02, "hydrogen_bonds_accepted": 0}, {"atoms": "Si3–F9", "group": "F", "length_ang": 1.711, "bond_order": 0.48, "charge": -0.62, "hydrogen_bonds_accepted": 1}, {"atoms": "Si3–F11", "group": "F", "length_ang": 1.759, "bond_order": 0.44, "charge": -0.62, "hydrogen_bonds_accepted": 0}], "imaginary_modes_counted_as_real_per_cm": ["72i"]}], "barrier": {"at_25_C_kJ_per_mol": {"ωB97M-V": 76.6, "PBE0-D3(BJ)": 88.4, "r²SCAN-D4": 67.1, "LC-ωPBE-D3(BJ)": 87.1, "ωB97M-V in C-PCM": 88.0}, "range_over_the_methods_kJ_per_mol": 21.3, "that_range_as_percent_of_ωB97M-V's_barrier": 28, "by_ωB97M-V_it_runs": "from the separate reactants to saddle 3", "its_parts_by_ωB97M-V_kJ_per_mol": {"energy_in_a_vacuum": -9.7, "the_continuum": 4.7, "zero_point_energy": 9.6, "thermal_enthalpy": -7.0, "minus_T_times_entropy": 79.0}, "the_same_rise_by_the_structures'_B3LYP-D4_kJ_per_mol": 110.3}, "rates": [{"celsius": 25, "barrier_by_ωB97M-V_kJ_per_mol": 76.6, "log10_of_the_rate_per_second_with_1_mol_per_L_of_etchant": {"ωB97M-V": -0.6, "PBE0-D3(BJ)": -2.7, "r²SCAN-D4": 1.0, "LC-ωPBE-D3(BJ)": -2.5, "ωB97M-V in C-PCM": -2.6}, "log10_of_the_dilute_rate_constant_from_the_separate_reactants_by_ωB97M-V_L_per_mol_s": -0.6}, {"celsius": 80, "barrier_by_ωB97M-V_kJ_per_mol": 89.9, "log10_of_the_rate_per_second_with_1_mol_per_L_of_etchant": {"ωB97M-V": -0.4, "PBE0-D3(BJ)": -2.1, "r²SCAN-D4": 1.0, "LC-ωPBE-D3(BJ)": -2.0, "ωB97M-V in C-PCM": -2.1}}], "another_path": {"mechanism": "associative: the centre takes a new group, and the bond breaks afterwards", "points": ["the reactants' complex", "saddle 1", "intermediate 1", {"point": "saddle 4", "what": "Between the two ends of its descents, Si3–H8 breaks, H24 moves from F10 to O13, H25 moves from F11 to H8 and H29 moves from O13 to F11.", "unstable_mode_per_cm": "379i", "that_mode_mostly_changes": ["F11–H25", "H8–H25", "Si3–H8"], "free_energy_at_25_C_kJ_per_mol": {"ωB97M-V": 77.2, "PBE0-D3(BJ)": 79.4, "r²SCAN-D4": 60.4, "LC-ωPBE-D3(BJ)": 85.8, "ωB97M-V in C-PCM": 86.7}, "energy_without_thermal_terms_by_ωB97M-V_kJ_per_mol": 8.9, "centre": "Si3", "centre's_charge": 1.86, "centre's_neighbours": [{"atoms": "Si3–H8", "group": "H₂, which leaves", "length_ang": 1.869, "bond_order": 0.29, "charge": -0.31}, {"atoms": "Si3–O2", "group": "O(Si)", "length_ang": 1.637, "bond_order": 0.71, "charge": -1.02, "hydrogen_bonds_accepted": 0, "angle_from_the_leaving_atom": 86}, {"atoms": "Si3–O4", "group": "O(Si)", "length_ang": 1.642, "bond_order": 0.71, "charge": -1.01, "hydrogen_bonds_accepted": 0, "angle_from_the_leaving_atom": 83}, {"atoms": "Si3–O6", "group": "O(Si)", "length_ang": 1.652, "bond_order": 0.69, "charge": -1.0, "hydrogen_bonds_accepted": 1, "angle_from_the_leaving_atom": 85}, {"atoms": "Si3–F9", "group": "F", "length_ang": 1.667, "bond_order": 0.54, "charge": -0.62, "hydrogen_bonds_accepted": 0, "angle_from_the_leaving_atom": 177}], "other_changing_bonds": [{"atoms": "H8–H25", "length_ang": 1.015, "bond_order": 0.4}, {"atoms": "F10–H24", "length_ang": 1.059, "bond_order": 0.5}, {"atoms": "F11–H25", "length_ang": 1.138, "bond_order": 0.41}, {"atoms": "O13–H24", "length_ang": 1.323, "bond_order": 0.33}]}, "the products' complex"], "barrier_at_25_C_kJ_per_mol": {"ωB97M-V": 77.2, "PBE0-D3(BJ)": 79.4, "r²SCAN-D4": 60.4, "LC-ωPBE-D3(BJ)": 85.8, "ωB97M-V in C-PCM": 86.7}}, "net_reaction": {"about": "That bond's reaction with the neutral reagent, between separate molecules in the continuum with no explicit water, each at 1 mol/L but for water, which is pure. Against eight measured equilibria, ωB97M-V's net reactions are 28 kJ/mol (109%) too favourable for the four in which HF replaces a borate's OH, and 6 (47%) off on average for the rest. Against the NBS tables (Wagman et al., J. Phys. Chem. Ref. Data 11, Suppl. 2, 1982), ωB97M-V in SMD hydrates a lone HF 14 kJ/mol (43%) too weakly, and a water 4 kJ/mol (16%) too strongly, which by itself makes the side with HF too high.", "smiles": "F + [SiH3]O[SiH](O[SiH3])O[SiH3] >> F[Si](O[SiH3])(O[SiH3])O[SiH3] + [H][H]", "free_energy_at_25_C_kJ_per_mol": {"ωB97M-V": -117.5, "PBE0-D3(BJ)": -108.8, "r²SCAN-D4": -126.5, "LC-ωPBE-D3(BJ)": -111.9, "CCSD(T)": -118.0, "ωB97M-V in C-PCM": -123.5}, "energy_without_thermal_terms_by_ωB97M-V_kJ_per_mol": -113.9}, "other_saddles_or_held_points": {"about": "These are the structures' own B3LYP-D4 energies, with no thermal terms, above the reactants' complex. None is on the paths above.", "list": [{"between": ["intermediate 1", "an adduct"], "is_a_saddle": true, "energy_kJ_per_mol": 43.1, "changing_bonds_ang": ["O–H 1.43", "Si–F 2.33", "F–H 1.12", "F–H 1.16", "O–H 1.06"]}]}, "starts_in_the_search": 8628, "doubts": ["Some of these results are doubtful; see the notes after them."], "series": ["Si–H, with SiH₃ or OSiH₃ on the centre, in which what changes is the number of OSiH₃ groups on the centre", "Si(OSiH₃)₃–H with each etchant"], "structures_ang": {"the separate cluster": ["Si 1.276 -0.475 -2.249", "O 0.045 0.480 -1.705", "Si -1.075 0.769 -0.561", "O -0.399 1.595 0.669", "Si 0.950 1.862 1.581", "O -1.669 -0.642 -0.009", "Si -1.509 -1.902 1.044", "H 1.302 -1.741 -1.478", "H 2.558 0.246 -2.074", "H 1.051 -0.760 -3.684", "H -2.163 1.560 -1.137", "H 2.108 1.162 0.973", "H 0.714 1.347 2.949", "H 1.207 3.319 1.628", "H -1.102 -3.111 0.291", "H -2.815 -2.134 1.702", "H -0.480 -1.574 2.061"], "the reactants' complex": ["Si 2.583 0.587 -2.328", "O 1.419 1.565 -1.690", "Si 0.776 2.319 -0.408", "O 1.823 2.428 0.825", "Si 2.686 1.780 2.071", "O -0.569 1.504 0.056", "Si -1.403 1.067 1.423", "H 0.393 3.675 -0.813", "F 1.795 -0.721 0.463", "F -3.919 -1.028 -1.348", "F -3.906 -2.120 0.657", "O -1.430 -0.357 -2.012", "O -1.557 -3.215 1.189", "O 0.121 -2.082 -0.615", "H 2.962 1.160 -3.642", "H 2.049 -0.776 -2.533", "H 3.774 0.555 -1.449", "H 3.843 1.015 1.560", "H 3.176 2.916 2.888", "H 1.817 0.922 2.908", "H -2.843 1.088 1.090", "H -1.111 2.037 2.504", "H -0.998 -0.291 1.844", "H -2.368 -0.576 -1.791", "H -3.917 -1.570 -0.347", "H -1.215 0.415 -1.458", "H -0.463 -1.492 -1.163", "H -2.453 -2.834 1.006", "H -1.653 -4.169 1.045", "H 1.071 -1.291 0.018", "H -0.482 -2.509 0.050"], "saddle 1": ["Si -1.188 -0.781 1.897", "O -0.514 0.218 0.770", "Si 0.932 0.573 0.103", "O 2.077 0.947 1.205", "Si 3.090 0.199 2.274", "O 0.641 2.009 -0.684", "Si 0.753 3.624 -0.367", "H 1.367 -0.302 -0.980", "F 1.370 -1.708 1.089", "F -3.399 -1.476 -0.913", "F -3.510 0.768 -1.380", "O -1.169 -1.844 -2.078", "O -1.091 0.788 -2.643", "O 0.550 -2.974 -0.800", "H -0.417 -0.773 3.161", "H -1.372 -2.163 1.408", "H -2.530 -0.209 2.178", "H 3.984 -0.773 1.606", "H 3.934 1.289 2.830", "H 2.360 -0.429 3.396", "H 0.106 3.946 0.929", "H 0.063 4.342 -1.462", "H 2.175 4.040 -0.316", "H -2.043 -1.794 -1.574", "H -3.483 -0.292 -1.139", "H -0.961 -0.893 -2.304", "H -0.339 -2.362 -1.434", "H -0.489 1.351 -2.119", "H -1.973 0.917 -2.227", "H 0.907 -2.436 0.044", "H 0.169 -3.802 -0.468"], "intermediate 1": ["Si -0.777 2.390 -2.896", "O -0.648 0.958 -2.097", "Si 0.185 0.357 -0.789", "O -0.636 -1.235 -0.970", "Si -2.195 -1.482 -1.484", "O -0.547 0.630 0.698", "Si -0.705 2.006 1.610", "H 1.486 -0.326 -0.876", "F 0.824 -3.129 -0.728", "F 3.126 -0.884 2.157", "F 1.080 1.888 -0.630", "O 3.400 1.583 0.878", "O 1.458 -2.581 1.870", "O -0.972 -1.549 2.345", "H 0.511 2.775 -3.523", "H -1.790 2.198 -3.962", "H -1.228 3.477 -1.995", "H -3.109 -0.478 -0.892", "H -2.590 -2.836 -1.024", "H -2.299 -1.436 -2.962", "H 0.578 2.397 2.237", "H -1.680 1.678 2.678", "H -1.233 3.126 0.799", "H 2.394 -1.606 2.012", "H 0.194 -2.325 -0.844", "H 3.257 0.712 1.297", "H 2.596 1.733 0.343", "H 1.372 -2.845 0.928", "H 0.555 -2.227 2.105", "H -0.934 -0.826 1.677", "H -1.673 -2.145 2.039"], "saddle 2": ["Si -0.332 -1.666 -1.565", "O 0.054 -0.252 -0.795", "Si -0.505 0.244 0.798", "O -1.339 -1.287 0.900", "Si -2.794 -1.801 1.416", "O 0.884 -0.213 1.701", "Si 1.119 -1.549 2.627", "H -1.390 0.850 1.833", "F -2.345 0.970 -0.487", "F 0.094 1.799 0.438", "F -1.761 2.334 -2.226", "O 3.046 1.187 0.692", "O 1.968 1.116 -1.670", "O 0.706 3.222 -2.393", "H 0.368 -1.571 -2.875", "H -1.777 -1.818 -1.842", "H 0.185 -2.872 -0.877", "H -2.628 -3.092 2.135", "H -3.433 -0.830 2.344", "H -3.721 -2.030 0.276", "H 0.035 -1.725 3.627", "H 2.401 -1.353 3.352", "H 1.228 -2.788 1.818", "H -2.041 1.638 -1.340", "H -0.239 2.912 -2.353", "H 2.316 0.682 1.134", "H 3.834 0.630 0.779", "H 2.499 1.250 -0.813", "H 1.547 2.007 -1.963", "H 0.862 3.474 -3.317", "H 1.158 0.532 -1.354"], "intermediate 2": ["Si 0.739 -1.934 -1.067", "O 0.513 -0.341 -0.697", "Si -0.830 0.308 0.333", "O -1.483 -1.327 0.390", "Si -2.955 -1.957 0.121", "O 0.181 -0.089 1.832", "Si -0.282 -1.189 2.977", "H -1.942 0.871 1.181", "F -0.056 1.834 0.261", "F -1.719 0.701 -1.138", "F 2.346 0.847 1.955", "O -0.449 2.500 -2.703", "O 1.777 1.352 -1.961", "O 3.130 2.455 -0.044", "H 1.982 -1.958 -1.888", "H -0.341 -2.516 -1.900", "H 0.974 -2.787 0.119", "H -3.036 -3.285 0.786", "H -4.041 -1.098 0.670", "H -3.230 -2.158 -1.328", "H -0.026 -2.594 2.585", "H -1.711 -1.028 3.333", "H 0.538 -0.898 4.183", "H 1.342 0.426 1.885", "H 2.836 1.905 0.723", "H -0.997 1.872 -2.172", "H -0.693 2.339 -3.627", "H 1.021 1.921 -2.318", "H 1.253 0.591 -1.400", "H 2.861 3.361 0.173", "H 2.299 1.879 -1.265"], "saddle 3": ["Si 2.770 -1.383 1.802", "O 1.707 -0.802 0.712", "Si -0.014 -0.624 0.650", "O 0.224 0.842 -0.333", "Si 1.665 1.619 -0.554", "O -0.262 -1.672 -0.702", "Si 0.823 -2.535 -1.575", "H 0.201 0.392 2.061", "F -0.212 -1.834 1.839", "F -0.976 2.194 2.403", "F -1.661 -0.278 0.752", "O -1.874 1.651 -1.408", "O -2.883 2.709 0.697", "O -2.548 -0.793 -1.997", "H 2.539 -0.816 3.158", "H 2.724 -2.865 1.905", "H 4.134 -0.993 1.359", "H 2.624 0.869 -1.396", "H 1.318 2.873 -1.277", "H 2.310 1.999 0.726", "H 0.054 -3.285 -2.602", "H 1.565 -3.515 -0.742", "H 1.806 -1.671 -2.277", "H -1.756 -1.189 -1.551", "H -0.328 1.151 2.160", "H -3.692 2.291 1.031", "H -0.956 1.356 -0.982", "H -2.390 2.047 -0.613", "H -2.177 2.500 1.374", "H -2.446 -1.004 -2.938", "H -2.286 0.764 -1.682"], "the products' complex": ["Si 0.078 -0.627 2.866", "O -0.319 -0.938 1.299", "Si 0.521 -0.877 -0.131", "O 0.581 0.567 -0.986", "Si 1.766 1.729 -1.035", "O 1.310 -2.219 -0.708", "Si 2.839 -2.806 -0.537", "H 2.449 -0.695 -3.636", "F -0.890 -1.328 -0.989", "F -1.915 3.080 0.577", "F 1.975 -0.392 0.732", "O -1.871 1.747 -1.418", "O -3.258 1.060 1.935", "O -3.394 -0.306 -0.494", "H 0.463 0.793 3.059", "H -1.129 -0.909 3.680", "H 1.178 -1.503 3.338", "H 1.888 2.443 0.256", "H 3.074 1.161 -1.430", "H 1.327 2.695 -2.072", "H 2.909 -4.049 -1.343", "H 3.142 -3.139 0.876", "H 3.855 -1.854 -1.046", "H -2.540 1.041 -1.210", "H 1.732 -0.947 -3.611", "H -4.105 1.386 2.274", "H -1.007 1.269 -1.384", "H -2.809 1.852 1.572", "H -1.878 2.527 -0.305", "H -3.401 0.072 0.416", "H -2.572 -0.835 -0.542"], "saddle 4": ["Si 1.167 0.246 -3.086", "O 0.503 0.855 -1.706", "Si -0.973 1.108 -1.044", "O -1.631 2.611 -1.089", "Si -1.333 4.049 -0.329", "O -1.537 0.001 0.045", "Si -1.687 -0.024 1.698", "H -0.046 1.811 0.418", "F -1.861 0.511 -2.322", "F 2.213 -2.617 2.449", "F 1.926 1.204 1.031", "O -0.187 -3.821 1.838", "O 2.198 -1.363 0.426", "O -0.070 -2.457 -0.566", "H 0.814 1.099 -4.247", "H 2.637 0.246 -2.903", "H 0.699 -1.138 -3.335", "H -1.633 3.959 1.119", "H 0.075 4.467 -0.520", "H -2.234 5.042 -0.958", "H -2.203 1.274 2.189", "H -2.655 -1.101 2.007", "H -0.389 -0.329 2.340", "H 2.230 -2.037 1.563", "H 0.889 1.522 0.687", "H 0.678 -3.490 2.163", "H -0.088 -4.784 1.794", "H 1.366 -1.675 -0.026", "H 2.076 -0.399 0.621", "H -0.740 -1.754 -0.496", "H -0.206 -3.016 0.237"]}, "notes_on_the_results": {"doubts": ["The structures' own method gives a barrier 34 kJ/mol higher, so ωB97M-V's own saddle may lie elsewhere."]}, "run_times": ["search by a learned potential (OrbMol-v2) plus a model of solvation (31 atoms): 612 s on 32 vCPUs (Intel Xeon).", "convergence of saddles, with the descents to their ends, by B3LYP-D4 in C-PCM water, in PySCF, 6 runs (31 atoms): 621 to 1,528 s each on 16 vCPUs (AMD EPYC, Intel Xeon).", "relaxation of the lowest candidates by B3LYP-D4 in C-PCM water, in PySCF, 5 runs (31 atoms): 198 to 771 s each on 16 vCPUs (AMD EPYC, Intel Xeon).", "vibrations by B3LYP-D4 in C-PCM water, in PySCF, 8 runs (31 atoms): 662 to 944 s each on 32 vCPUs (AMD EPYC).", "search by a learned potential (OrbMol-v2) plus a model of solvation, 3 runs (14 to 17 atoms): 192 to 416 s each on 16 vCPUs (AMD EPYC).", "relaxation of the lowest candidates by B3LYP-D4 in C-PCM water, in PySCF, 2 runs (17 atoms): 175 to 213 s each on 8 vCPUs (AMD EPYC).", "vibrations by B3LYP-D4 in C-PCM water, in PySCF, 2 runs (17 atoms): 191 to 227 s each on 16 vCPUs (AMD EPYC).", "relaxation of the lowest candidates by B3LYP-D4 in C-PCM water, in PySCF, 3 runs (2 to 14 atoms): 12 to 109 s each on 4 vCPUs (AMD EPYC).", "vibrations by B3LYP-D4 in C-PCM water, in PySCF, 3 runs (2 to 14 atoms): 4 to 177 s each on 4 vCPUs (AMD EPYC).", "search by a learned potential (OrbMol-v2) plus a model of solvation, 2 runs (2 atoms): 11 to 13 s each on 4 vCPUs (AMD EPYC).", "def2-TZVPD single points in PySCF, in four functionals in SMD water, and in ωB97M-V also in C-PCM and a vacuum, 8 runs (31 atoms): 568 to 910 s each on 8 vCPUs (AMD EPYC, Intel Xeon).", "def2-TZVPD single points in PySCF, in four functionals in SMD water, and in ωB97M-V also in C-PCM and a vacuum, 5 runs (2 to 17 atoms): 5 to 277 s each on 4 vCPUs (AMD EPYC)."]}